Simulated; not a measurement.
{"formula": "K2BaPb3O8", "space_group": "R3m", "property": "refractive index and optical absorption", "method": {"name": "r²SCAN by independent particles, moved to HSE06's gap, without excitons, local fields, phonons or spin–orbit coupling", "program": "dft", "known_error": "In our tests on 54 crystals with direct gaps over 1.2 eV, it missed the refractive index measured below the gap by 3% on average, while Abbe numbers were about a quarter too high, and absorption near the edge was often only half the measured."}, "notes": ["If p, d or f levels of Pb form a band edge, spin–orbit coupling mixes them, which can brighten a weak or forbidden transition, though not one that parity forbids, and can shrink the spread between polarisations.", "The onsets share the error of HSE06's gap. In our tests on 150 semiconductors to which it gave 1 to 4 eV, HSE06 missed the measured gap by 0.3 eV on average, and was up to about 1 eV too narrow in ionic ones.", "The remaining notes are on the crystal's structure and ground state.", "The gap in r²SCAN is typically 20 to 30% too narrow, by our tests."], "values": {"refractive_index_at_long_wavelengths": 2.01, "electronic_permittivity": 4.03, "refractive_index_at_589_nm": 2.13, "refractive_index_at_589_nm_by_polarisation": {"across c": 2.19, "along c": 2.02}, "birefringence_at_long_wavelengths": 0.122, "birefringence_at_589_nm": 0.164, "abbe_number": null, "onset_of_direct_absorption_at_1_per_μm_eV": 2.41, "onset_above_band_gap_eV": 0.19, "onset_of_direct_absorption_at_10_per_μm_eV": 3.34, "direct_absorption_at_589_nm_per_μm": 0, "efficiency_of_an_ideal_solar_cell_0.5_μm_thick_by_direct_absorption_percent": 14.0}, "structure": {"cell": {"a": 6.802, "c": 18.881}, "sites": [["K", "3a", 0, 0, 0], ["K", "3a", 0, 0, 0.3726], ["Ba", "3a", 0, 0, 0.6195], ["Pb", "9b", 0.1678, 0.8322, 0.831], ["O", "3a", 0, 0, 0.2303], ["O", "3a", 0, 0, 0.7659], ["O", "9b", 0.1496, 0.8504, 0.1069], ["O", "9b", 0.1865, 0.8135, 0.5583]], "relaxed_in": "r²SCAN", "starting_structure": "a calculated one from the Alexandria database"}, "ground_state": {"method": "r²SCAN", "program": "dft", "energy_above_hull_meV_per_atom": 74, "magnetic_order": "none"}, "notes_on_the_results": {"notes": ["Every transition is moved up by 0.73 eV, which makes the least direct gap 2.22 eV, as in HSE06. That is also its band gap.", "The transition across r²SCAN's least direct gap, at Γ, is weak: its Kane energy 2|p|²/m is 0.26 eV, as a mean over polarisations (0.39 across c and 0.00 along c). That is summed over the 3 transitions within about 0.03 eV of the lowest. The first transition at that point whose mean Kane energy is 1 eV or more lies 1.29 eV higher.", "Some polarisation reaches 1 per μm at 2.30 eV, and at 2.71 eV all of them do, a spread of 0.42 eV. By axis, it is first reached at 2.30 eV across c and 2.71 eV along c.", "Up to 9 eV, the mean ε₂, smoothed by 0.1 eV, has peaks of 2.5 at 5.1 eV, 6.0 at 6.9 eV and 4.6 at 7.8 eV.", "The mean index rises by 0.1264 from 656 to 486 nm, for an Abbe number of 9.0, which doesn't count, since the crystal absorbs at or near those wavelengths.", "Sunlight (AM1.5G) offers 10.3 mA/cm² above the band gap of 2.22 eV, of which a film 500 nm thick on a mirror, with no reflection at its front, absorbs 8.0. With only the radiative loss of a perfect absorber with that gap, a film's efficiency would be 14.0%."]}, "run_times": {"this_property": ["HSE06 single point with band energies (14 atoms, 4×4×4 k-mesh, bands at 1 k-point): 43 s on 16 vCPUs (Intel Xeon).", "r²SCAN single point with independent-particle optics (14 atoms, 4×4×4 k-mesh, 115 bands, k·p interpolation between the k-points): 71 s on 4 vCPUs (Intel Xeon).", "r²SCAN single point with independent-particle optics (14 atoms, 4×4×4 k-mesh, 1 k-point for the optics, 25 empty bands): 36 s on 4 vCPUs (Intel Xeon).", "Together these used 19 vCPU-minutes."]}}